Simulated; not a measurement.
{"formula": "Zn4TeSe3", "space_group": "R3m", "property": "barrier to an ion's migration", "of": {"ion": "Se", "charge": -2, "mechanism": "vacancy", "path": "the easiest"}, "method": {"name": "r²SCAN+rVV10 in a supercell, on paths from nudged elastic bands in the learned potential PET-MAD", "program": "The DFT code, with UPET 0.3.1 and ASE 3.30 for the paths", "known_error": "For doubly charged ions in crystals without moments we have compared only four barriers with measurements, which plain r²SCAN missed by 0.1 to 0.3 eV, three of them too low."}, "notes": ["The values leave out spin–orbit coupling.", "The remaining notes are on the crystal's structure and ground state.", "Without spin–orbit coupling, a narrow gap in r²SCAN+rVV10 of a compound of Sb, Te, Hg or Tl can be too wide as well as too narrow.", "With spin–orbit coupling a gap in r²SCAN+rVV10 is usually too narrow, so it needn't be nearer the real one than the gap without."], "values": {"barrier_eV": null}, "structure": {"cell": {"a": 4.07, "c": 39.843}, "sites": [["Zn", "3a", 0, 0, 0], ["Zn", "3a", 0, 0, 0.2418], ["Zn", "3a", 0, 0, 0.4943], ["Zn", "3a", 0, 0, 0.7469], ["Te", "3a", 0, 0, 0.3077], ["Se", "3a", 0, 0, 0.061], ["Se", "3a", 0, 0, 0.5557], ["Se", "3a", 0, 0, 0.8083]], "relaxed_in": "r²SCAN+rVV10", "starting_structure": "a calculated one from the Alexandria database"}, "ground_state": {"method": "r²SCAN+rVV10", "program": "dft", "energy_above_hull_meV_per_atom": 23, "magnetic_order": "none"}, "notes_on_the_results": {"notes": ["No barrier is given, since with the charge of Se as a simple ion, the vacancy's supercell has an empty level that is no higher than the top of the crystal's valence band, so the vacancy wouldn't keep that charge in r²SCAN+rVV10.", "The search ran in the learned potential PET-MAD, in a supercell of 128 atoms that repeats every 16.3 Å, with the crystal's lattice held. The vacancy is made by removing Se²⁻, against a uniform background charge.", "As the potential relaxes it in this supercell, without DFT, the vacancy is lowest at Se2. It is 0.08 eV higher at Se3 and 0.12 eV higher at Se1. In r²SCAN+rVV10, Se2 is the lowest, and Se3 is 0.04 eV higher and Se1 is 1.45 eV higher.", "Energies are counted from the vacancy's lowest form, and the potential's values, in the same supercell, are in brackets. Those values and all of the potential's other figures below come from structures that the potential relaxed and DFT didn't. The vacancy's hop calculated in r²SCAN+rVV10 is one from Se1 to Se1, of 4.07 Å along a, with its saddle at 1.53 eV (1.62).", "For the lowest vacancy, the form that is 0.04 eV higher and the saddle at 1.53 eV, DFT's energy is that of a structure which the potential relaxed and DFT didn't. The potential's own energies, on structures that it relaxed and DFT didn't, give 1.62 eV in this supercell. Taken as they stand, DFT's give a path in the ab plane at 1.53 eV. That figure fails a check, so it may be far off, and doesn't count as a value.", "In the supercell the potential has 1.62 eV for the saddle that limits its own easiest path, and on the same structures, with no atom moved, a second potential, PET-OMat, has 1.32 eV."]}, "run_times": {"this_property": ["The learned potential PET-MAD, relaxations and nudged elastic bands for a vacancy's hops, then single points of the smaller cell in PET-OMat (127 atoms, at least 5 paths, minima and saddles relaxed again with 255 atoms): 7.1 min on 16 vCPUs (Intel Xeon).", "The learned potential PET-MAD, finite-difference Hessian to precondition DFT's steps, 4 runs (127 atoms): 1.9 to 2.0 min each on 4 vCPUs (Intel Xeon), summing to 7.6 min.", "r²SCAN+rVV10 single point, 5 runs (127 atoms, 1 k-point, charged cell): 40 to 50 s each on 16 vCPUs (AMD EPYC), summing to 3.8 min.", "Together these used 3.4 vCPU-hours."]}}